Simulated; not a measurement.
{"title": "A matched pair for the selective deposition of Mo: Mo(NtBu)₂(NMe₂)₂, with no inhibitor, on Si₃N₄ and on SiO₂", "precursor": "Mo(NtBu)₂(NMe₂)₂ [bis(tert-butylimido)bis(dimethylamido)molybdenum]", "co-reactant": "H₂ [hydrogen]", "series": ["Selective deposition: Mo(NtBu)₂(NMe₂)₂ [bis(tert-butylimido)bis(dimethylamido)molybdenum], with no inhibitor, on two surfaces. The first is each member in turn, and the second is amorphous SiO₂ with 4.1 OH per nm²", "Selective deposition: each precursor, with no inhibitor, on two surfaces. The first is amorphous Si₃N₄ with 4.3 NH₂ and 4.3 NH per nm², and the second is amorphous SiO₂ with 4.1 OH per nm²"], "method": "Plane-wave PAW DFT, on periodic slabs. Learned potentials quenched any glass and proposed the poses and paths, and r²SCAN+rVV10 refined the lowest, so it gives the structures, bond lengths and charges. The other functionals' energies are single points on those structures, with hybrids only where the slab has a gap. A lower pose or path may exist, and only a few sorts of first reaction were searched.", "known_errors": "Such calculations failed our test of whether they predict a measured selectivity. A kinetic rule, which we fixed beforehand, turned their energies into a call of growth on one surface, on the other, or with no selectivity. It was right for 22 of 50 published cases (44%), where always saying “no selectivity” is right for 25. Of the 25 selective cases it got 6 and had 3 backwards, and it called 9 of the other 25 selective. Where all the functionals agreed it was right for 19 of 38. On 24 further cases it got 11, as does that same guess. This tests the slabs, the energies and that rule together, and says nothing of any one energy's accuracy. The simpler comparisons of rates that are given here weren't tested themselves, and neither they nor the methods' agreement should be read as a forecast of whether or where a film grows. Each surface is one small, ideal patch, which is taken to stay as it is. A rate is that of the most reactive site that was found, however scarce, so a face with few such sites can seem as reactive as one with many. Steps, grain boundaries, dirt, later reactions, the precursor's decomposition in the gas and the growth of nuclei are left out, so a ratio of first steps' rates isn't a film's selectivity. This method's transition states missed our check against measurements: r²SCAN+rVV10 put 18 of 19, mostly of small molecules on silicon and metals, lower against the gas than experiments do, and was off by 0.38 eV on average (76% of their mean size, or 3.7 decades in a rate at 250 °C), and rev-vdW-DF2 by 0.30 eV (59%). A second check judged r²SCAN+rVV10's mean errors by pass marks that we fixed beforehand. Its measurements are mostly of small molecules, and its desorptions mostly of weakly bound ones, near 200 K. The 55 free-energy barriers to desorption from metals were 22% off, mostly too high, which passes, but is no better than guessing one value for all (rev-vdW-DF2 was 30% off, mostly too low, and misses). Without Au and Ag r²SCAN+rVV10's error is 32%, which would miss. The 31 on bare oxides and graphite were 18% off, which passes (rev-vdW-DF2 was 29% off, and misses). The 20 prefactors of desorption were 1.5 decades off, mostly too high, which only just passes, but is no better than guessing one value for all. The 16 free-energy barriers to a first reaction on metals were 26% off, mostly too low, which misses (rev-vdW-DF2 was 26% off, mostly too low, and misses). The 14 free-energy barriers to a layer's decomposition on metals were 51% off, mostly too high, which misses, and is no better than guessing one value for all (rev-vdW-DF2 was 50% off, and misses). The worst was four times too high, in a perfect layer that left its fragments no free site, and 3 more layers gave no value. The 10 chances that a precursor reacts at a collision were 4.2 decades off, too high in 8, which misses, and is no better than guessing one value for all (rev-vdW-DF2 was 4.0 decades off, too high in 8, and misses). About half of those references are our estimates from the dose that saturates a face, whereas the calculation is for its best site. The 12 chances that H₂ or CH₄ reacts at a collision with a metal were 1.6 decades off, too high in 12, which passes (rev-vdW-DF2 was 1.0 decades off, too high in 10, and passes). The 43 full layers' densities were 27% off, which misses. On metals the outcome was right for 42 of 43 molecules that react on heating, and 18 of 27 that leave whole, which misses. Another 5 of its slowest cases hadn't ended. No rate was checked for a precursor of Mo, Ru or Hf, on a native oxide, or for any precursor on a layer. The Si₃N₄ slab isn't in its lowest form. The values here count from the slab as it was prepared, unless they say otherwise. The SiO₂ slab isn't in its lowest form. The values here count from the slab as it was prepared, unless they say otherwise.", "definitions": "Energies are electronic ones, in eV, with no zero-point term. A binding energy, a top and a reaction energy count from the surface and the molecule apart, and are negative where they lie lower. A reaction's top is its highest saddle, or what stands in for one, and its products may lie higher still. Its barrier is that top above the whole molecule's bound state, as it's given. No barrier was searched between that state and the gas or a path's start, so the desorption barrier is taken as the binding's size. A reaction's values are those of the site where its path was followed, and its product may lie lower at another. A table of the fastest reaction's rates takes each method's own fastest at each temperature. A star marks what is bound to the surface, and ·H a molecule or ligand that has taken up a hydrogen.", "rates": {"about": "Rates are by transition-state theory, from each named method's energies on r²SCAN+rVV10's structures, with a value for each temperature. The spread is the range of the methods' logarithms. rev-vdW-DF2 and optB88-vdW are close kin, so their agreement shows little. Gases are ideal, with their translation, rigid rotation, symmetry number and spin. Calculated vibrations are r²SCAN+rVV10's harmonic ones, of the whole molecule and of the surface's light atoms that it engages. A small imaginary one counts as real, and any under 50 cm⁻¹ is raised to that. Estimated vibrations come from a rule of ours, which turns a gas's rigid motions into soft vibrations and is fitted to calculated ones, so their prefactors are only typical ones. On 919 calculated states, most of them outside that fit, it misses the free energy's thermal part by 12% on average (about 13-fold in a rate at 280 °C), and by far more with bulky ligands, so it's shifted to match a like calculated state where there is one. Where H₂ meets a precursor's fragment, the estimate for a top or an added product is instead the median of the like calculated ones, which misses those by 7% on average. Every site is taken to cover 0.2 nm², to match the calculated one, to ignore its neighbours and to trap each molecule that strikes it while it's empty. Desorption follows from that by detailed balance. “At once” marks a constant over kT/h, about 10¹³ s⁻¹, where this theory fails and no spread is given. A reaction's rate is how fast an unreacted site is converted for good, if that were its only reaction. A product can fall back until its by-product leaves, or until a further step uses it up, which is assumed to take a second. Only the time that a site spends unreacted is counted, so a rate can exceed that step's. A reaction with no barrier, whose product lies below the bound molecule, is taken straight from the gas, with no wait as that molecule, so its rate is an upper limit. The rate includes the wait for a molecule, so it can't exceed the collisions, and methods that all reach that limit may still differ on the barrier. Tunnelling, other conformers and a weakly bound molecule's free gliding are left out, so the spread isn't the whole error. These are single steps on an ideal face, and not rates of growth.", "celsius": [150, 250, 350], "pressures_Pa": {"precursor": 10, "co-reactant": 100}}, "surfaces": {"Si₃N₄": {"is": "amorphous Si₃N₄ with 4.3 NH₂ and 4.3 NH per nm²", "note": "This is one patch of 1.2 nm² of one glass, whose sites differ from each other and from other patches'. Its top has tetrahedra that share an edge, which may be unusually reactive.", "slab's_band_edges_from_the_vacuum_eV": {"r²SCAN+rVV10": {"highest_filled": -4.53, "lowest_empty": -0.76}, "HSE06-D3(BJ)": {"highest_filled": -5.15, "lowest_empty": -0.75}}}, "SiO₂": {"is": "amorphous SiO₂ with 4.1 OH per nm²", "note": "This is one patch of 1.5 nm² of one glass, whose sites differ from each other and from other patches'. It has strained small rings, and hollows about 5 Å deep.", "slab's_band_edges_from_the_vacuum_eV": {"r²SCAN+rVV10": {"highest_filled": -8.15, "lowest_empty": -1.93}, "HSE06-D3(BJ)": {"highest_filled": -9.09, "lowest_empty": -1.75}}}}, "precursor_on_the_clean_surfaces": {"Si₃N₄": {"cell": "2.33 nm², 210 atoms before the gas, 1×1 k-points and 510 eV", "whole_molecule": {"held_by": "no bond or hydrogen bond, going by distances", "shortest_distances_Å": {"its Mo to the face's H": 3.03}, "bader_charge_of_the_bound_molecule_e": -0.01, "binding_energy_eV": {"r²SCAN+rVV10": -1.11, "rev-vdW-DF2": -0.93, "optB88-vdW": -1.3, "HSE06-D3(BJ)": -1.22, "ωB97M-V": -1.21, "spread": "0.37 eV (33%)"}, "vibrations": "calculated", "desorption": {"log10_prefactor_per_second_at_250_C": 19.0, "log10_rate_constant_per_second": {"r²SCAN+rVV10": [7.0, 9.3, 10.9], "rev-vdW-DF2": [9.2, 11.1, 12.3], "optB88-vdW": [4.8, 7.5, 9.3], "HSE06-D3(BJ)": [5.7, 8.3, 10.0], "ωB97M-V": [5.8, 8.4, 10.0], "spread": [4.4, 3.6, 3.0]}}}, "fastest_reaction_by_r²SCAN+rVV10_at_250_C": {"equation": "N–H* + Mo(NtBu)₂(NMe₂)₂ → N–Mo(NtBu)₂(NMe₂)* + HNMe₂", "sort": "exchange of its NMe₂ with the face's N–H", "lengths_at_its_top_Å": {"N–H, parting": 1.27, "H–N, forming": 1.35, "Mo–N, forming": 2.37}, "barrier_eV": {"r²SCAN+rVV10": 0.69, "rev-vdW-DF2": 0.7, "optB88-vdW": 0.73, "HSE06-D3(BJ)": 0.72, "ωB97M-V": 0.79, "spread": "0.10 eV (14%)"}, "reaction_energy_with_the_by_product_in_the_gas_eV": {"r²SCAN+rVV10": -0.75, "rev-vdW-DF2": -0.62, "optB88-vdW": -0.9, "HSE06-D3(BJ)": -1.0, "ωB97M-V": -0.89, "spread": "0.38 eV (51%)"}, "desorption_barrier_of_the_by_product_eV": "The products lie under 0.1 eV higher apart than where the path ended, which may be a strained state.", "vibrations": "calculated", "log10_prefactor_per_second_at_250_C": 10.0}, "log10_rate_of_the_fastest_reaction_per_site_per_second": {"r²SCAN+rVV10": [-0.4, -1.3, -1.9], "rev-vdW-DF2": [-2.8, -3.2, -3.5], "optB88-vdW": [1.2, 0.1, -0.8], "HSE06-D3(BJ)": [0.5, -0.6, -1.3], "ωB97M-V": [-0.4, -1.3, -1.9], "spread": [4.0, 3.3, 2.7]}, "other_reactions": [{"equation": "Mo(NtBu)₂(NMe₂)₂ → MoC₁₂H₃₀N₄*, with new covalent bonds, with further changes of bonds", "doubts": ["Some of these results are doubtful; see the notes after them."], "r²SCAN+rVV10": {"reaction_energy_eV": -1.83}, "notes_on_the_results": {"doubts": ["Bonds other than its own changed too, and the energies include that.", "Its reaction energy is that of a lower form of the product, to which no way was calculated."]}}, {"equation": "N–H* + Mo(NtBu)₂(NMe₂)₂ → N–Mo(NtBu)(NHtBu)(NMe₂)₂*", "r²SCAN+rVV10": {"reaction_energy_eV": -0.72}, "notes_on_the_results": {"doubts": ["At 250 °C its product mostly falls back.", "A path with a saddle 0.32 eV lower was passed over, for its poorer product or its other stages."]}}]}, "SiO₂": {"cell": "1.45 nm², 101 atoms before the gas, 1×1 k-points and 540 eV", "whole_molecule": {"held_by": "2 hydrogen bonds between its N and the face's H", "shortest_distances_Å": {"its N to the face's H": 1.77}, "bader_charge_of_the_bound_molecule_e": 0.15, "binding_energy_eV": {"r²SCAN+rVV10": -1.36, "rev-vdW-DF2": -1.24, "optB88-vdW": -1.6, "HSE06-D3(BJ)": -1.43, "ωB97M-V": -1.3, "spread": "0.36 eV (26%)"}, "vibrations": "calculated", "desorption": {"log10_prefactor_per_second_at_250_C": 21.2, "log10_rate_constant_per_second": {"r²SCAN+rVV10": [6.0, 8.9, 10.9], "rev-vdW-DF2": [7.5, 10.1, 11.9], "optB88-vdW": [3.1, 6.6, 8.9], "HSE06-D3(BJ)": [5.2, 8.3, 10.3], "ωB97M-V": [6.7, 9.5, 11.4], "spread": [4.4, 3.5, 3.0]}}}, "fastest_reaction_by_r²SCAN+rVV10_at_250_C": {"equation": "O–H* + Mo(NtBu)₂(NMe₂)₂ → O–Mo(NtBu)₂(NMe₂)* + HNMe₂", "doubts": ["Some of these results are doubtful; see the notes after them."], "sort": "exchange of its NMe₂ with the face's O–H", "reaction_energy_with_the_by_product_in_the_gas_eV": {"r²SCAN+rVV10": -1.48, "rev-vdW-DF2": -1.34, "optB88-vdW": -1.65, "HSE06-D3(BJ)": -1.62, "ωB97M-V": -1.53, "spread": "0.31 eV (21%)"}, "desorption_barrier_of_the_by_product_eV": {"r²SCAN+rVV10": 0.76, "rev-vdW-DF2": 0.64, "optB88-vdW": 0.73, "HSE06-D3(BJ)": 0.6, "ωB97M-V": 0.75, "spread": "0.16 eV (21%)"}, "vibrations": "calculated", "notes_on_the_results": {"doubts": ["No barrier was found on the path to its product, so its rate is an upper limit."]}}, "log10_rate_of_the_fastest_reaction_per_site_per_second": {"r²SCAN+rVV10": [4.2, 4.1, 4.1], "rev-vdW-DF2": [4.2, 4.1, 4.1], "optB88-vdW": [4.2, 4.1, 4.1], "HSE06-D3(BJ)": [4.2, 4.1, 4.1], "ωB97M-V": [4.2, 4.1, 4.1], "spread": [0.0, 0.0, 0.0]}, "other_reactions": [{"equation": "O–H* + Mo(NtBu)₂(NMe₂)₂ → O–Mo(NtBu)(NHtBu)(NMe₂)₂*", "doubts": ["Some of these results are doubtful; see the notes after them."], "r²SCAN+rVV10": {"reaction_energy_eV": -1.75}, "notes_on_the_results": {"doubts": ["At 250 °C its product mostly falls back.", "Another proposed path, which might be lower, came to nothing in DFT."]}}]}}, "co_reactant_on_what_the_precursor_leaves_at_250_C": {"Si₃N₄": {"the_fragment": "It's the product of N–H* + Mo(NtBu)₂(NMe₂)₂ → N–Mo(NtBu)₂(NMe₂)* + HNMe₂. The fragment is taken as given. By r²SCAN+rVV10 at 250 °C and 10 Pa it forms at 10^-1.3 s⁻¹ for each site. An atom that is called the face's may be the fragment's.", "cell": "2.33 nm², 247 atoms before the gas, 1×1 k-points and 510 eV", "whole_molecule": {"held_by": "no bond or hydrogen bond, going by distances", "shortest_distances_Å": {"its H to the face's Mo": 3.37}, "bader_charge_of_the_bound_molecule_e": -0.01, "binding_energy_eV": {"r²SCAN+rVV10": -0.09, "rev-vdW-DF2": -0.1, "optB88-vdW": -0.12, "HSE06-D3(BJ)": -0.11, "ωB97M-V": -0.12, "spread": "0.03 eV"}, "vibrations": "calculated", "desorption": {"log10_prefactor_per_second_at_250_C": 12.9, "log10_rate_constant_per_second": {"r²SCAN+rVV10": [12.9, 12.9, 12.9], "rev-vdW-DF2": [12.9, 12.9, 12.9], "optB88-vdW": [12.6, 12.7, 12.7], "HSE06-D3(BJ)": [12.7, 12.8, 12.8], "ωB97M-V": [12.6, 12.7, 12.7], "spread": [0.3, 0.2, 0.2]}}}, "fastest_reaction_by_r²SCAN+rVV10_at_250_C": {"equation": "Mo(NtBu)₂(NMe₂)* + H₂ → MoH(NtBu)₂* + HNMe₂", "sort": "transfer of its hydrogen to the fragment's NMe₂", "lengths_at_its_top_Å": {"H–H, parting": 0.95, "H–N, forming": 1.41, "Mo–H, forming": 2.0}, "barrier_eV": {"r²SCAN+rVV10": 1.33, "rev-vdW-DF2": 1.42, "optB88-vdW": 1.47, "HSE06-D3(BJ)": 1.38, "ωB97M-V": 1.5, "spread": "0.17 eV (13%)"}, "top_eV": {"r²SCAN+rVV10": 1.24, "rev-vdW-DF2": 1.32, "optB88-vdW": 1.35, "HSE06-D3(BJ)": 1.27, "ωB97M-V": 1.38, "spread": "0.14 eV (11%)"}, "reaction_energy_with_the_by_product_in_the_gas_eV": {"r²SCAN+rVV10": 0.75, "rev-vdW-DF2": 0.77, "optB88-vdW": 0.89, "HSE06-D3(BJ)": 0.65, "ωB97M-V": 0.57, "spread": "0.32 eV (43%)"}, "desorption_barrier_of_the_by_product_eV": {"r²SCAN+rVV10": 0.61, "rev-vdW-DF2": 0.44, "optB88-vdW": 0.55, "HSE06-D3(BJ)": 0.56, "ωB97M-V": 0.62, "spread": "0.18 eV (30%)"}, "vibrations": "calculated", "log10_prefactor_per_second_at_250_C": 10.1}, "log10_rate_of_the_fastest_reaction_per_site_per_second": {"r²SCAN+rVV10": [-12.1, -9.2, -7.2], "rev-vdW-DF2": [-13.1, -10.0, -7.8], "optB88-vdW": [-13.4, -10.3, -8.1], "HSE06-D3(BJ)": [-12.4, -9.4, -7.4], "ωB97M-V": [-13.5, -10.5, -8.3], "spread": [1.4, 1.3, 1.1]}, "other_reactions": [{"equation": "Mo(NtBu)₂(NMe₂)* + H₂ → MoH(NtBu)(NHtBu)(NMe₂)*", "r²SCAN+rVV10": {"top_eV": 1.13, "reaction_energy_eV": 0.21}, "notes_on_the_results": {"doubts": ["At 250 °C its product mostly falls back."]}}]}, "SiO₂": {"the_fragment": "It's the product of O–H* + Mo(NtBu)₂(NMe₂)₂ → O–Mo(NtBu)₂(NMe₂)* + HNMe₂. The fragment is taken as given. By r²SCAN+rVV10 at 250 °C and 10 Pa it forms at 10^4.1 s⁻¹ for each site. An atom that is called the face's may be the fragment's.", "cell": "1.45 nm², 138 atoms before the gas, 1×1 k-points and 540 eV", "whole_molecule": {"held_by": "no bond or hydrogen bond, going by distances", "shortest_distances_Å": {"its H to the face's Si": 3.31}, "bader_charge_of_the_bound_molecule_e": 0.0, "binding_energy_eV": {"r²SCAN+rVV10": -0.06, "rev-vdW-DF2": -0.07, "optB88-vdW": -0.1, "HSE06-D3(BJ)": -0.09, "ωB97M-V": -0.08, "spread": "0.04 eV"}, "vibrations": "calculated", "desorption": {"log10_prefactor_per_second_at_250_C": 12.5, "log10_rate_constant_per_second": {"r²SCAN+rVV10": [12.9, 12.8, 12.8], "rev-vdW-DF2": [12.8, 12.7, 12.7], "optB88-vdW": [12.4, 12.4, 12.4], "HSE06-D3(BJ)": [12.5, 12.5, 12.5], "ωB97M-V": [12.6, 12.6, 12.6], "spread": [0.5, 0.4, 0.4]}}}, "fastest_reaction_by_r²SCAN+rVV10_at_250_C": {"equation": "Mo(NtBu)₂(NMe₂)* + H₂ → MoH(NtBu)₂* + HNMe₂", "sort": "transfer of its hydrogen to the fragment's NMe₂", "lengths_at_its_top_Å": {"H–H, parting": 0.97, "H–N, forming": 1.46, "Mo–H, forming": 1.89}, "barrier_eV": {"r²SCAN+rVV10": 1.22, "rev-vdW-DF2": 1.27, "optB88-vdW": 1.3, "HSE06-D3(BJ)": 1.25, "ωB97M-V": 1.34, "spread": "0.12 eV (10%)"}, "top_eV": {"r²SCAN+rVV10": 1.17, "rev-vdW-DF2": 1.2, "optB88-vdW": 1.2, "HSE06-D3(BJ)": 1.16, "ωB97M-V": 1.26, "spread": "0.10 eV (9%)"}, "reaction_energy_with_the_by_product_in_the_gas_eV": {"r²SCAN+rVV10": 0.88, "rev-vdW-DF2": 0.88, "optB88-vdW": 0.93, "HSE06-D3(BJ)": 0.7, "ωB97M-V": 0.62, "spread": "0.31 eV (35%)"}, "desorption_barrier_of_the_by_product_eV": {"r²SCAN+rVV10": 1.06, "rev-vdW-DF2": 0.93, "optB88-vdW": 1.07, "HSE06-D3(BJ)": 0.96, "ωB97M-V": 1.06, "spread": "0.14 eV (13%)"}, "vibrations": "calculated", "log10_prefactor_per_second_at_250_C": 10.2}, "log10_rate_of_the_fastest_reaction_per_site_per_second": {"r²SCAN+rVV10": [-10.7, -8.0, -6.1], "rev-vdW-DF2": [-11.1, -8.3, -6.4], "optB88-vdW": [-11.1, -8.3, -6.4], "HSE06-D3(BJ)": [-10.7, -7.9, -6.0], "ωB97M-V": [-11.9, -8.9, -6.9], "spread": [1.2, 1.0, 0.9]}, "other_reactions": [{"equation": "Mo(NtBu)₂(NMe₂)* + H₂ → MoH(NtBu)(NHtBu)(NMe₂)*", "doubts": ["Some of these results are doubtful; see the notes after them."], "r²SCAN+rVV10": {"top_eV": 1.37, "reaction_energy_eV": 0.03}, "notes_on_the_results": {"doubts": ["At 250 °C its product mostly falls back.", "Its reaction energy is that of a lower form of the product, to which no way was calculated."]}}]}}, "comparison": {"about": "These are calculated steps on ideal slabs, and no forecast of whether or where a film grows, even where the methods agree. A rule that we built on such steps called 22 of 50 published cases of selective deposition rightly (44%), where always saying “no selectivity” gets 25. What follows comes from the same states as the rates above. The precursor's uptake is how often an empty site gains it for at least a second. Where the bound molecule stays that long, every collision is assumed to count, less any that a calculated saddle before that state turns back. Otherwise it's the collisions times the chance of its likeliest reaction that leaves its central atom there. It has a range where a product can fall back or carry that atom off, or where the whole molecule, if it ignored its neighbours, would fill most sites but leaves within a second, as the further step that uses that state up takes a second or no time. Where r²SCAN+rVV10 has a by-product leave within that second, its calculated exit is the further step, and gives no range.", "log10_of_the_precursor's_uptake_on_Si₃N₄_over_that_on_SiO₂": {"r²SCAN+rVV10": [-4.6, -5.5, -6.0], "rev-vdW-DF2": [-6.9, -7.3, -7.6], "optB88-vdW": [-2.8, -4.0, -4.8], "HSE06-D3(BJ)": [-3.7, -4.7, -5.4], "ωB97M-V": [-4.6, -5.4, -6.0], "spread": [4.1, 3.3, 2.8]}, "at_250_C": "By r²SCAN+rVV10, on Si₃N₄ the precursor is taken up by reacting (N–H* + Mo(NtBu)₂(NMe₂)₂ → N–Mo(NtBu)₂(NMe₂)* + HNMe₂), at about 10^-1 s⁻¹. On SiO₂ the precursor is taken up by reacting (O–H* + Mo(NtBu)₂(NMe₂)₂ → O–Mo(NtBu)₂(NMe₂)* + HNMe₂), at about 10^4 s⁻¹. On SiO₂ DFT didn't search for a barrier on the way to that path's start, so the rate may be too high. Its calculated uptake is at least tenfold faster on SiO₂ by all 5 methods. It's over 1 s⁻¹ on both by optB88-vdW."}, "run_times": {"about": "Measured hours of all the calculations that this pair draws on, most of which other records share. A card is a GPU.", "programs": ["dft", "dft", "PET-MAD-S 1.6.0", "dft-python", "simple-dftd3 1.7"], "r²SCAN+rVV10": {"core_hours": 673.47}, "rev-vdW-DF2": {"core_hours": 20.72}, "optB88-vdW": {"core_hours": 26.54}, "HSE06-D3(BJ)": {"core_hours": 17.66, "card_hours": 0.18}, "ωB97M-V": {"core_hours": 66.09, "card_hours": 0.55}, "searches, and other runs": {"core_hours": 344.1, "card_hours": 0.25}}}